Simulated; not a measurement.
{"material": "amorphous Nb₃₂Ba₉Te₅₉ oxide", "family": "optical oxide films and glasses", "design": {"base": "Te", "second": "Nb", "second_percent": 32, "third": "Ba", "third_percent": 9, "fourth": null, "fourth_percent": 0}, "nominal_atomic_percent": {"Ba": 2.93, "Nb": 10.42, "O": 67.43, "Te": 19.22}, "method": "One cell of this glass, which learned potentials quenched from the melt and DFT then relaxed. One cell's values scatter about the glass's. Springs kept the hot anions from pairing. So fast a quench leaves more disorder than a real glass has, and the composition may really crystallise or unmix. VASP then calculated the cells in r²SCAN+rVV10 at one k-point, without spin. A cell counts as relaxed if no force is over 0.15 eV/Å. A learned potential proposes how the ions follow a strain or a field, and directions in which it slides are pinned. That can leave one cell's modulus a fifth too high. The moduli are Voigt's averages, an upper bound. Neighbours are counted within 1.32 times the cation's usual distance to its three nearest anions, and their means are over the cations. The mean bond length averages each kind of bond's median. The formation energy is from the elements' crystals and molecules, whose runs had their own cutoff and k-meshes, with no correction. The electrons' responses are plain r²SCAN's. The spectrum is of independent electrons on a finer mesh, with the empty bands raised by HSE06's shift. Tauc's line is fitted where α is 30,000 to 200,000 per cm, and no gap is given where it ends well below the cells' lowest transitions. The index is at 633 nm, from ε∞ in a finite field, with that spectrum's dispersion.", "check_against_measurements": {"summary": "Against measurements on dense films and bulk glasses of oxides and oxynitrides, this method's mean error, and its root-mean-square error in a change, were: density 1% low and 5% (45 cases); Young's modulus 18% low and 21% (29 cases); index 1% high and 3% (34 cases); dielectric constant κ 3% low and 37% (76 cases); Tauc gap 13% low and 23% (31 cases, and 1 with no value). Over amorphous materials of all sorts, they were 1% high and 2% for 50 bond lengths, and 1% high and 13% for 53 coordination numbers. No formation energy or thermal conductivity was compared.", "properties": {"density": {"bar": "met", "least_change_taken_as_resolved": "12%"}, "Young's modulus": {"bar": "missed, with an error in a change of 21% (23% among films), against a bar of 11% and 64% for predicting no change", "least_change_taken_as_resolved": "26%"}, "refractive index": {"bar": "missed, with an error in a change of 4.1% among films, against a bar of 3.5% and 19% for predicting no change", "least_change_taken_as_resolved": "7%"}, "dielectric constant κ": {"bar": "missed, with an error in a change of 37% (45% among films), against a bar of 15% and 90% for predicting no change", "least_change_taken_as_resolved": "57%"}, "Tauc gap": {"bar": "missed, with an error in a change of 23%, against a bar of 9% and 39% for predicting no change", "least_change_taken_as_resolved": "26%"}, "mean bond length": {"bar": "missed, with an error in a change of 2.7% among films, against a bar of 2% and 22% for predicting no change", "least_change_taken_as_resolved": "4%"}, "mean coordination number": {"bar": "missed, with an error in a change of 13% (15% among films), against a bar of 10% and 69% for predicting no change", "least_change_taken_as_resolved": "17%"}}}, "atoms_in_the_cell": {"Ba": 3, "Nb": 10, "O": 66, "Te": 19}, "density_g_per_cm3": 5.028, "youngs_modulus_gpa": 40.897, "mean_coordination": 4.75, "mean_bond_length_angstrom": 2.109, "formation_energy_ev_per_atom": -1.881, "bulk_modulus_gpa": 31.1, "shear_modulus_gpa": 15.965, "failures": [], "structure_from_the_learned_potential": {"cubic_cell_side_angstrom": 11.628, "positions_angstrom": {"Ba": [[9.337, 8.096, 7.734], [7.502, 4.291, 1.775], [10.426, 11.234, 10.537]], "Nb": [[0.385, 0.865, 2.392], [5.307, 5.517, 4.409], [5.99, 5.786, 8.374], [2.215, 10.279, 0.373], [8.04, 4.945, 5.963], [3.525, 2.958, 3.006], [7.467, 2.928, 9.812], [5.617, 8.854, 6.417], [10.238, 4.318, 9.962], [1.644, 1.491, 5.97]], "O": [[0.302, 8.899, 7.677], [6.748, 8.741, 0.25], [9.333, 10.819, 8.04], [4.0, 1.813, 9.302], [1.624, 0.36, 4.187], [4.365, 4.475, 8.424], [4.255, 1.113, 3.702], [11.351, 3.553, 8.379], [7.233, 4.979, 4.276], [0.869, 9.384, 10.633], [9.392, 8.724, 10.487], [1.762, 6.686, 11.196], [1.007, 11.556, 6.877], [10.753, 11.379, 3.489], [5.758, 7.338, 5.102], [2.328, 2.456, 7.398], [3.437, 0.333, 6.224], [7.563, 2.122, 3.086], [1.341, 6.646, 6.69], [0.858, 1.363, 9.982], [6.034, 4.84, 6.543], [2.665, 9.28, 6.241], [9.969, 9.366, 5.299], [1.938, 2.035, 2.332], [8.279, 1.154, 9.582], [6.401, 2.44, 8.299], [0.694, 5.243, 4.484], [8.319, 7.029, 2.391], [3.094, 11.152, 1.859], [6.133, 2.486, 11.108], [2.844, 3.029, 11.37], [2.783, 8.219, 8.981], [9.063, 6.543, 5.229], [10.222, 5.168, 2.894], [7.028, 10.36, 9.745], [9.916, 4.354, 6.236], [0.238, 3.981, 10.887], [6.046, 10.445, 2.194], [8.908, 3.649, 8.555], [4.932, 3.607, 4.172], [8.202, 0.044, 4.994], [7.238, 9.342, 6.926], [7.963, 2.84, 5.842], [4.68, 2.788, 1.504], [2.402, 3.057, 4.83], [5.343, 5.944, 2.691], [0.822, 6.424, 2.023], [4.043, 8.508, 2.815], [3.446, 5.77, 5.131], [4.707, 10.113, 7.533], [6.792, 4.753, 9.739], [4.739, 6.45, 10.09], [8.511, 11.037, 0.701], [7.122, 7.459, 9.423], [10.844, 2.069, 1.968], [10.027, 6.072, 9.852], [7.802, 6.024, 7.51], [3.214, 10.954, 10.708], [3.607, 8.567, 0.006], [8.897, 3.581, 11.115], [2.655, 4.593, 2.629], [0.633, 11.392, 0.853], [5.512, 9.849, 4.7], [11.574, 2.321, 5.805], [1.687, 8.744, 1.602], [5.138, 7.421, 7.701]], "Te": [[1.61, 3.003, 9.78], [6.994, 1.584, 4.714], [7.583, 11.4, 8.307], [9.79, 6.964, 3.485], [10.094, 11.2, 5.266], [6.763, 10.727, 0.34], [2.663, 7.176, 1.311], [1.078, 7.735, 9.759], [0.597, 4.65, 2.604], [0.958, 8.37, 6.025], [1.989, 4.843, 5.848], [10.118, 2.709, 7.123], [5.861, 8.718, 3.123], [4.554, 8.28, 9.897], [8.097, 7.537, 11.036], [3.369, 11.115, 3.772], [4.329, 1.814, 11.444], [2.812, 10.757, 7.578], [4.562, 2.735, 7.703]]}}, "structure_relaxed_by_dft": {"cubic_cell_side_angstrom": 11.678, "positions_angstrom": {"Ba": [[9.383, 8.138, 7.767], [7.314, 4.321, 1.746], [10.408, 11.265, 10.666]], "Nb": [[0.42, 0.846, 2.39], [5.31, 5.534, 4.476], [6.062, 5.821, 8.394], [2.212, 10.31, 0.357], [8.084, 4.953, 5.946], [3.534, 2.979, 3.015], [7.499, 2.97, 9.886], [5.656, 8.879, 6.447], [10.273, 4.351, 10.044], [1.685, 1.499, 6.002]], "O": [[0.307, 8.897, 7.669], [6.731, 8.755, 0.193], [9.351, 10.863, 8.144], [4.092, 1.83, 9.352], [1.686, 0.362, 4.191], [4.453, 4.492, 8.447], [4.29, 1.131, 3.672], [11.405, 3.615, 8.44], [7.246, 4.988, 4.278], [0.876, 9.416, 10.652], [9.394, 8.751, 10.534], [1.772, 6.732, 11.26], [1.034, 11.585, 6.859], [10.861, 11.467, 3.571], [5.765, 7.346, 5.134], [2.375, 2.451, 7.428], [3.468, 0.32, 6.256], [7.572, 2.17, 3.1], [1.409, 6.684, 6.694], [0.806, 1.429, 10.024], [6.085, 4.858, 6.545], [2.657, 9.309, 6.252], [10.027, 9.454, 5.326], [1.955, 2.045, 2.33], [8.289, 1.167, 9.652], [6.484, 2.508, 8.321], [0.728, 5.297, 4.494], [8.32, 6.974, 2.374], [3.079, 11.221, 1.851], [6.116, 2.532, 11.14], [2.85, 3.044, 11.378], [2.793, 8.204, 9.039], [9.102, 6.55, 5.208], [10.299, 5.22, 2.914], [7.036, 10.429, 9.807], [9.972, 4.378, 6.292], [0.262, 4.035, 10.935], [6.006, 10.422, 2.185], [8.968, 3.658, 8.645], [4.936, 3.614, 4.186], [8.29, 0.105, 4.98], [7.28, 9.354, 6.951], [8.023, 2.864, 5.828], [4.659, 2.841, 1.472], [2.391, 3.071, 4.844], [5.317, 5.962, 2.749], [0.852, 6.459, 2.04], [4.041, 8.512, 2.847], [3.456, 5.732, 5.204], [4.717, 10.143, 7.532], [6.836, 4.785, 9.798], [4.806, 6.502, 10.147], [8.459, 11.026, 0.734], [7.186, 7.472, 9.429], [10.918, 2.026, 1.942], [10.044, 6.105, 9.935], [7.863, 6.023, 7.523], [3.207, 11.016, 10.755], [3.615, 8.605, 11.662], [8.922, 3.619, 11.193], [2.649, 4.615, 2.649], [0.629, 11.403, 0.849], [5.565, 9.844, 4.708], [11.659, 2.35, 5.908], [1.718, 8.773, 1.6], [5.189, 7.435, 7.736]], "Te": [[1.582, 3.054, 9.82], [7.044, 1.601, 4.726], [7.618, 11.473, 8.391], [9.79, 6.99, 3.458], [10.158, 11.279, 5.321], [6.721, 10.726, 0.343], [2.671, 7.202, 1.318], [1.092, 7.759, 9.812], [0.606, 4.696, 2.633], [0.97, 8.385, 6.028], [1.968, 4.848, 5.88], [10.196, 2.754, 7.191], [5.856, 8.716, 3.142], [4.557, 8.315, 9.945], [8.107, 7.56, 11.06], [3.399, 11.192, 3.739], [4.324, 1.842, 11.475], [2.835, 10.779, 7.57], [4.636, 2.744, 7.762]]}}, "run_times": ["melt and quench on the learned potential PET-MAD-S 1.6 (with VASP's single points, to correct its pressure), 6 runs (98 to 103 atoms): 8,174 to 10,155 s each on 4 vCPUs (AMD EPYC).", "r²SCAN+rVV10 relaxation in VASP, 6 runs (98 to 103 atoms): 606 to 3,786 s each on 16 vCPUs (AMD EPYC).", "r²SCAN response to a field in VASP, 4 runs (98 atoms): 2,511 to 5,265 s each on 16 vCPUs (AMD EPYC).", "r²SCAN+rVV10 force constants in VASP, 4 runs (98 atoms): 573 to 844 s each on 16 vCPUs (Intel Xeon).", "r²SCAN+rVV10 elastic constants in VASP, 6 runs (98 to 103 atoms): 753 to 2,414 s each on 16 vCPUs (AMD EPYC).", "HSE06 levels in VASP, 4 runs (98 atoms): 251 to 504 s each on 16 vCPUs (AMD EPYC, Intel Xeon).", "r²SCAN optical spectrum in VASP, 4 runs (98 atoms): 707 to 1,975 s each on 16 vCPUs (AMD EPYC)."]}